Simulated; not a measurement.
{"formula": "K2SnAs2Se6", "space_group": "P-3", "property": "effective masses", "method": {"name": "r²SCAN+rVV10 without spin–orbit coupling or phonons, as the bare bands' conductivity masses, averaged over each edge's carriers at 300 K", "program": "The DFT code and BoltzTraP2 26.3.1", "known_error": "In our tests against HSE06 with spin–orbit coupling, r²SCAN's mean masses were 8% off for the electrons of 12 semiconductors and 13% off for the holes of nine, which were mostly too light."}, "notes": ["A carrier's mass is the harmonic mean over directions.", "The distance to the next band is the least at one k-point, among the states within 0.1 eV of the edge.", "Coordinates of k are in the reciprocal axes of the conventional cell."], "caution": "The crystal's structure or ground state is in some doubt; see the notes after the results.", "values": {"electron_mass_mₑ": 0.49, "electron_masses_by_direction_mₑ": {"in the ab plane": 0.42, "along c": 0.73}, "electron_density_of_states_mass_mₑ": 0.48, "effective_density_of_conduction_states_at_300_K_per_cm3": 8.5e+18, "conduction_bottom_at": "Γ", "distance_to_the_next_conduction_band_eV": 1.31, "hole_mass_mₑ": 1.5, "hole_masses_by_direction_mₑ": {"in the ab plane": 1.0, "along c": 8.6}, "hole_density_of_states_mass_mₑ": 6.1, "effective_density_of_valence_states_at_300_K_per_cm3": 3.8e+20, "valence_top_at": "near k = (0.26, −0.05, 0.47)", "distance_to_the_next_valence_band_eV": 0.08}, "structure": {"cell": {"a": 7.045, "c": 7.342}, "sites": [["K", "2d", "1/3", "2/3", 0.3955], ["Sn", "1a", 0, 0, 0], ["As", "2d", "1/3", "2/3", 0.9325], ["Se", "6g", 0.1051, 0.3355, 0.7667]], "relaxed_in": "r²SCAN+rVV10", "starting_structure": "a calculated one, made by putting other elements into a structure from the Materials Project or the Crystallography Open Database and relaxing it with the learned potential PET-OMat"}, "ground_state": {"method": "r²SCAN+rVV10", "program": "dft", "energy_above_hull_meV_per_atom": 0, "magnetic_order": "none"}, "notes_on_the_results": {"notes": ["The remaining notes are on the crystal's structure and ground state.", "At its size, the gap in r²SCAN+rVV10 is typically 20 to 40% too narrow, by our tests, and can be under half the real one."]}, "run_times": {"this_property": ["r²SCAN+rVV10 single point with band energies, 5 runs (11 atoms, 81 k-points): from 9 s (bands at 320 k-points) to 32 s (bands at 256 k-points) on 16 vCPUs, summing to 93 s.", "r²SCAN+rVV10 single point with band energies, 2 runs (11 atoms, 81 k-points): 10 s (bands at 1 k-point) and 18 s (bands at 3 k-points) on 4 vCPUs (Intel Xeon).", "BoltzTraP2, band interpolation and Boltzmann transport (11 atoms, 5 bands, 516 irreducible k-points): 22 s on 4 vCPUs (AMD EPYC).", "Together these used 28 vCPU-minutes."]}}